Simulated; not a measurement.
{"formula": "Mg2Si2As3P", "space_group": "C2", "property": "Pockels effect", "method": {"name": "r²SCAN perturbation theory for χ⁽²⁾, the Raman tensors, the Born charges and the vibrations at Γ, in a clamped cell at 0 K and at low optical frequency", "program": "The DFT code, with our own scripts for combining those by Veithen, Gonze and Ghosez's formula", "known_error": "The error of these figures isn't known, since our tests against measurement counted no such run."}, "notes": ["The remaining notes are on the crystal's structure and ground state.", "The gap in r²SCAN is typically 20 to 30% too narrow, by our tests."], "caution": "Some of these results are doubtful; see the notes after them.", "structure": {"cell": {"a": 12.021, "b": 5.885, "c": 5.848, "beta": 118.53}, "sites": [["Mg", "4c", 0.1212, 0, 0.8647], ["Si", "4c", 0.123, 0.4879, 0.3785], ["As", "2a", 0, 0.7033, 0], ["As", "4c", 0.2501, 0.741, 0.715], ["P", "2b", 0, 0.2852, 0.5]], "relaxed_in": "r²SCAN", "starting_structure": "a calculated one from the Open Quantum Materials Database"}, "values": {"largest_r_pm_per_V": null, "largest_n3r_pm_per_V": null, "largest_n3r_over_the_permittivity_along_the_field_pm_per_V": null}, "ground_state": {"method": "r²SCAN", "program": "dft", "energy_above_hull_meV_per_atom": 2, "magnetic_order": "none"}, "notes_on_the_results": {"notes": ["This run failed a check, so its figures are only in these notes, as calculated, and aren't given as values. The program's own bound on the numerical error of its third-order response, in r²SCAN, stayed over a quarter of the largest entry on the meshes that were tried.", "The electrons' response keeps r²SCAN's own gap, which is about 1.5 eV on its k-mesh, though a mesh can miss the band edges. The cell is clamped, as above its acoustic resonances, so the part that a piezoelectric strain adds is left out.", "r in pm/V, with its electrons' and its ions' parts in brackets, and x along a, y along b and z normal to both: r₆₁ = +2.12 (+2.47, −0.36), r₃₂ = −2.11 (−2.42, +0.31), r₄₃ = −2.11 (−2.49, +0.38), r₁₂ = +2.00 (+2.42, −0.42), r₄₁ = −1.64 (−1.86, +0.22), r₆₃ = −1.56 (−1.72, +0.16), and the other independent entries are smaller.", "The largest coefficient for any polarisation of the light and direction of the field is 3.09 pm/V, for light polarised at θ = 40° from z and φ = 68° from x, and a field at θ = 40° from z and φ = 64° from x. The clamped permittivity along that field is 10.7.", "Of that coefficient, taken as positive, the electrons give +3.53 pm/V and the ions −0.44. The ions' largest part comes from the vibration at 370 cm⁻¹ (−0.18 pm/V, with its kinetic energy 73% on Si and 24% on As).", "The electrons' refractive index n at low frequency is 2.882 for light polarised along b; 2.884 along c; 2.954 at θ = 61° from z and φ = 0° from x (x lies along a, and z is normal to a and b). A field E changes the refractive index n by −n³rE/2.", "The product n³r reaches 76.0 pm/V, for about the same light and field as r.", "The ratio of n³r to the clamped permittivity along the field reaches 7.11 pm/V, for about the same light and field as r.", "The k-points, the basis and the real-space grids leave an error of up to about 39% of the largest entry of χ⁽²⁾ or of the Raman tensors. That is the program's own bound, whose part from the k-points was 2 to 25 times the true error in our tests."]}, "run_times": {"this_property": ["r²SCAN DFPT Raman tensors and χ⁽²⁾ with their ground state, 2 runs (8 atoms, 6×6×6 k-mesh for the field's response in a reduced basis): 6.2 min (4×4×4 k-mesh) and 9.7 min (6×6×6 k-mesh) on 16 vCPUs.", "r²SCAN DFPT Γ-point phonons, permittivity and Born charges with their ground state (8 atoms, 75 k-points, 144-point k-mesh for the field's response in a reduced basis): 6.1 min on 16 vCPUs (Intel Xeon).", "Together these used 5.9 vCPU-hours."]}}